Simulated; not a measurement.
{"fragment": "H", "formula": "H", "covered_by": "Sc*, 8 in the cell, or 6.9 a nm²", "face": "Al₃Sc(111)", "about": "Part of a network of reactions for the thermal atomic layer deposition of Al3Sc on itself. The slab was cut from the crystal at rev-vdW-DF2's lattice (a = 4.094 Å), and is 7.3 Å thick, with its lowest 50% of atoms held and Al and Sc outermost. In rev-vdW-DF2 it had the lowest surface energy of 9 endings of 5 low-index faces that aren't polar, each in its smallest cell, at chemical potentials midway between those of the film's equilibria with its two neighbouring solids. In rev-vdW-DF2's tests of this slab with Cl, CO and an adatom, a finer k-mesh than the energies' moved an energy of adsorption by up to 0.03 eV (2.3%), a wider cell (where the site was the same) by 0.04 eV (2.8%), and more held layers by 0.11 eV (7.6%), where the percentages are of those energies' mean size.", "method": "Plane-wave PAW DFT in our DFT code. rev-vdW-DF2 made the structures and vibrations, from starts that learned potentials proposed, and r²SCAN+rVV10, optB88-vdW and RPBE are single points on those structures. optB88-vdW is close kin to rev-vdW-DF2, so their agreement shows little. RPBE has no dispersion, so it binds large fragments too weakly, to the slab and to each other. A star marks what is adsorbed. Energies are electronic, with no zero-point energy unless they say so. PET-MAD ran with D3 dispersion. The slab is Al48Sc16, with its lowest 32 atoms held, in a cell of 1.16 nm² by 22.5 Å, with a dipole correction. Its k-mesh is 2×2 shifted for structures and 3×3 shifted for energies, which are extrapolated from a Gaussian smearing of 0.2 eV. Each energy had a search for lower electronic states. rev-vdW-DF2's also tested for a magnet, and the other methods have spin only where it found one. But r²SCAN+rVV10, which favours magnets, was tried with spin on this layer in any case. In a bond or a structure the slab's atoms are marked (s) and the layer's (l), and z is from the slab's highest atom under the layer alone. Atoms count as bonded within 1.22 times the sum of their covalent radii plus 0.1 Å, and hollows of different stacking aren't told apart. Wavenumbers are with the slab held still, so by the reduced mass the stretch of a bond to one of its atoms is too low, by up to about half where that atom is much the lighter. The layer is held still too, so the stretch of a heavy atom's bond to one of its light atoms can be several times too low. The layer serves as the surface. Its atoms stay near their places in the lowest arrangement found in which all touch the slab, and none of the slab's moves by over about 1.8 Å. Each energy is taken against that layer alone. Whatever the equation names is added to the whole layer. Whether such a layer would form, or last at a process's temperature, isn't tested here.", "the_layer_alone_in_rev-vdW-DF2": {"copies_by_their_bonds": {"Sc to 3 Al": 7, "Sc to 1 Sc": 1}, "contacts_of_bonding_length_between_copies": {"Sc–Sc": 15}}, "known_errors": ["Against 9 binding energies of H, O and small molecules on Ru, Rh and Ir, derived from measurements, the mean absolute error was 0.33 eV (29% of the mean size) in rev-vdW-DF2, 0.49 (43%) in r²SCAN+rVV10, 0.33 (29%) in optB88-vdW and 0.29 (25%) in RPBE. In rev-vdW-DF2, all of them were too strong. RPBE's error is mostly that of NH₃ and two alkanes, which it binds too weakly or not at all. In rev-vdW-DF2, 7 differences between them of over 0.2 eV (0.61 on average) were 25% off, and 100% had the right sign. So rev-vdW-DF2 missed our pass mark (0.2 eV and 25%, with differences under 50% off and 85% right in sign). Trends between faces are barely tested. No measured case had a halogen, a precursor or a large ligand, or was on Mo or a compound.", "That check is of clean faces. Among spectators only two values were checked, water's binding among O on Ru and CO's barrier to burning among O on Rh (with 0.44 of a layer, against the measured 0.5), and the mean absolute error was 0.18 eV (20% of the mean size) in rev-vdW-DF2, 0.33 (37%) in r²SCAN+rVV10, 0.18 (21%) in optB88-vdW and 0.27 (30%) in RPBE. These are too few for a pass.", "A lower arrangement may exist. A fragment that is no step's reactant has seldom had such a start.", "Of 161 random states and tops on covered faces, a search twice as long from another seed found one lower by over 0.1 eV for 29 (18%), by 1.12 eV at most, and only a higher one for 25. It found one for 1 of the 2 that had none.", "In 14 random cases with no spin in the narrower cells, VASP's r²SCAN+rVV10 gave the saddles' heights over their two ends within 0.008 eV of this program's on average (1.0% of their mean size), and 0.04 eV at worst."], "search": "The learned potential PET-MAD relaxed 32 starts. Another learned potential relaxed the lowest again, with more starts. DFT relaxed 2 of the proposed structures.", "reaction": "0.5 H2(g) → H*", "its_energy_eV": {"covered": {"rev-vdW-DF2": -1.13, "r²SCAN+rVV10": -1.26, "optB88-vdW": -1.15, "RPBE": -0.98, "range": "0.28 eV, 25% of their mean size (0.13 eV without RPBE)", "signs": "agree"}, "clean": {"rev-vdW-DF2": -0.43, "r²SCAN+rVV10": -0.51, "optB88-vdW": -0.43, "RPBE": -0.3}}, "rise_from_the_clean_face_eV": {"rev-vdW-DF2": -0.69, "r²SCAN+rVV10": -0.76, "optB88-vdW": -0.72, "RPBE": -0.68, "range": "0.08 eV, 11% of their mean size (0.07 eV without RPBE)", "signs": "agree"}, "in_rev-vdW-DF2": {"bonded": "H to 3 Sc", "bonded_on_the_clean_face": "H to 2 Al and 1 Sc", "bonds_to_the_slab_Å": {"H1–Sc(l)": [2.07, 2.08, 2.12]}, "bader_charge_e": -0.79, "work_function_eV": {"the_layer_alone": 3.42, "with_it": 3.39}, "wavenumbers_cm-1": "740 895 987", "structure_Å": "H1 0.00 0.00 3.15; Sc(l) -0.56 1.58 1.93; Sc(l) -0.62 -1.60 1.98; Sc(l) 2.07 -0.03 2.69"}, "doubts": ["Some of these results are doubtful; see the notes after them."], "notes_on_the_results": {"doubts": ["H* had the program's warning on its electronic state: changed order, density in vacuum."]}, "run_times": ["a search for a fragment's layers with the learned potential PET-MAD (84 atoms): 1,214 s on 16 vCPUs (AMD EPYC).", "anneals by molecular dynamics, and relaxations with a learned potential, and not DFT (72 atoms): 92 s on one shared H100.", "relaxations with a learned potential, and not DFT, 2 runs (72 to 73 atoms): 1 to 2 s each on one shared H100.", "rev-vdW-DF2 relaxation of a slab in our DFT code, 5 runs (72 to 73 atoms): 70 to 232 s each on 16 vCPUs (AMD EPYC, Intel Xeon).", "rev-vdW-DF2 single point on a slab in our DFT code, with a search for lower electronic states, 4 runs (72 to 73 atoms): 39 to 433 s each on 16 vCPUs (AMD EPYC, Intel Xeon).", "a search for a fragment's poses with the learned potential PET-MAD (73 atoms): 50 s on 16 vCPUs (AMD EPYC).", "r²SCAN+rVV10 single point on a slab in our DFT code, with a search for lower electronic states, 4 runs (72 to 73 atoms): 90 to 7,719 s each on 16 vCPUs (AMD EPYC, Intel Xeon).", "optB88-vdW single point on a slab in our DFT code, with a search for lower electronic states, 2 runs (72 to 73 atoms): 33 to 59 s each on 16 vCPUs (AMD EPYC).", "RPBE single point on a slab in our DFT code, with a search for lower electronic states, 2 runs (72 to 73 atoms): 25 to 56 s each on 16 vCPUs (AMD EPYC, Intel Xeon).", "rev-vdW-DF2 force constants of an adsorbate by finite differences in our DFT code (73 atoms): 45 s on 16 vCPUs (AMD EPYC)."]}